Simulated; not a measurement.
{"formula": "SrCaV(PO4)2", "space_group": "P-1", "property": "electric field gradients and quadrupole couplings", "method": {"name": "r²SCAN+U (U = 1 eV on V)", "program": "dft", "known_error": "In our tests on 74 crystals, none a known magnet or with a U, 83 quadrupole couplings lay typically 10% from the measured ones, but small ones can be far off, and in four salts with nearly degenerate d orbitals Fe's Mössbauer splittings were mostly 1.6 to 3 times too large."}, "notes": ["The gradients are for atoms at rest. Vzz is the tensor's principal value of largest size. A coupling is the size of eQVzz/h, for the isotope's tabulated quadrupole moment Q (Stone, IAEA, INDC(NDS)-0833, 2021). A site's number counts its element's sites in the structure's order.", "The gradients are those of the magnetic state, whose order, uneven filling of the orbitals or slight distortion can give a site a gradient or an asymmetry that the structure's symmetry forbids. Where it makes a site's atoms differ, the largest is given. An NQR line leaves out the hyperfine field of that order, which would split it.", "The remaining notes are on the crystal's structure and ground state.", "In our tests on oxides, the gap in r²SCAN with a U missed measured ones by 0.5 eV on average, and was about as often too wide as too narrow.", "r²SCAN+U can choose the wrong magnetic order, or give one to a crystal that really has none."], "caution": "Some of these results are doubtful; see the notes after them.", "structure": {"cell": {"a": 5.669, "b": 6.832, "c": 9.48, "alpha": 109.39, "beta": 101.53, "gamma": 97.84}, "sites": [["Sr", "2i", 0.2256, 0.1981, 0.4365], ["Ca", "2i", 0.5218, 0.4288, 0.1664], ["V", "2i", 0.1438, 0.8541, 0.0612], ["P", "2i", 0.1236, 0.5856, 0.2795], ["P", "2i", 0.3457, 0.032, 0.7976], ["O", "2i", 0.0965, 0.4178, 0.1162], ["O", "2i", 0.1004, 0.4602, 0.6597], ["O", "2i", 0.1386, 0.965, 0.8693], ["O", "2i", 0.1563, 0.8061, 0.2689], ["O", "2i", 0.2384, 0.0165, 0.6341], ["O", "2i", 0.361, 0.5649, 0.3821], ["O", "2i", 0.4605, 0.1094, 0.1998], ["O", "2i", 0.4975, 0.2597, 0.9088]], "relaxed_in": "r²SCAN+U (U = 1 eV on V)", "starting_structure": "a calculated one from the Materials Project"}, "values": {"sites": {"Sr": {"Vzz_1e21_V_per_m2": 6.09, "asymmetry": 0.97, "isotope": "87Sr", "quadrupole_coupling_size_MHz": 44.9, "highest_NQR_line_MHz": 6.88}, "Ca": {"Vzz_1e21_V_per_m2": -2.41, "asymmetry": 0.29, "isotope": "43Ca", "quadrupole_coupling_size_MHz": 2.38, "highest_NQR_line_MHz": 0.506}, "V": {"Vzz_1e21_V_per_m2": 4.0, "asymmetry": 0.43, "Vzz_axis": "towards a neighbouring O", "isotope": "51V", "quadrupole_coupling_size_MHz": 5.02, "highest_NQR_line_MHz": 1.06}, "P1": {"Vzz_1e21_V_per_m2": 1.68, "asymmetry": 0.31}, "P2": {"Vzz_1e21_V_per_m2": -2.83, "asymmetry": 0.45}, "O1": {"Vzz_1e21_V_per_m2": 9.26, "asymmetry": 0.4, "isotope": "17O", "quadrupole_coupling_size_MHz": 5.73, "highest_NQR_line_MHz": 1.67}, "O2": {"Vzz_1e21_V_per_m2": 7.96, "asymmetry": 0.1, "isotope": "17O", "quadrupole_coupling_size_MHz": 4.93, "highest_NQR_line_MHz": 1.48}, "O3": {"Vzz_1e21_V_per_m2": 9.22, "asymmetry": 0.26, "isotope": "17O", "quadrupole_coupling_size_MHz": 5.71, "highest_NQR_line_MHz": 1.69}, "O4": {"Vzz_1e21_V_per_m2": 8.76, "asymmetry": 0.45, "isotope": "17O", "quadrupole_coupling_size_MHz": 5.43, "highest_NQR_line_MHz": 1.57}, "O5": {"Vzz_1e21_V_per_m2": 8.29, "asymmetry": 0.31, "isotope": "17O", "quadrupole_coupling_size_MHz": 5.13, "highest_NQR_line_MHz": 1.51}, "O6": {"Vzz_1e21_V_per_m2": 7.8, "asymmetry": 0.16, "isotope": "17O", "quadrupole_coupling_size_MHz": 4.83, "highest_NQR_line_MHz": 1.44}, "O7": {"Vzz_1e21_V_per_m2": 8.36, "asymmetry": 0.32, "isotope": "17O", "quadrupole_coupling_size_MHz": 5.17, "highest_NQR_line_MHz": 1.52}, "O8": {"Vzz_1e21_V_per_m2": 8.08, "asymmetry": 0.57, "isotope": "17O", "quadrupole_coupling_size_MHz": 5.0, "highest_NQR_line_MHz": 1.42}}}, "ground_state": {"method": "r²SCAN+U", "program": "dft", "energy_above_hull_meV_per_atom": 29, "magnetic_order": "antiferromagnetic"}, "notes_on_the_results": {"notes": ["By Löwdin's projections, V's d orbitals hold 3.53 electrons, and dxy + dx²−y² − (dxz + dyz)/2 − dz² is +0.04, with z along the axis of Vzz. These counts move charge from anions to cations, so they compare only between sites with like neighbours, and to about 0.03 electron. A positive imbalance makes Vzz more positive, but uneven p orbitals, which aren't counted, often outweigh it.", "Where the asymmetry is near 1, Vzz's sign and axis say little."]}, "run_times": {"this_property": ["r²SCAN+U single point with electric field gradients (52 atoms, 72 k-points, spin-polarised): 2.2 min on 16 vCPUs (AMD EPYC).", "r²SCAN+U single point (52 atoms, 72 k-points, spin-polarised): 2.8 min on 16 vCPUs (AMD EPYC).", "Together these used 80 vCPU-minutes."]}}